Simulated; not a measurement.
{"formula": "Sr2Ag5Sn3", "space_group": "Ibam", "property": "plasma frequency and Fermi velocity", "method": {"name": "r²SCAN", "program": "The DFT code and BoltzTraP2 26.3.1", "known_error": "In our tests on 28 metals, its plasma frequencies missed the measured ones by 13% in the median and were mostly too high, most of all in the magnets Fe and FeSn, at 1.7 and 2.6 times the measured."}, "notes": ["BoltzTraP2 interpolated the bands from 4508 irreducible k-points. The sums over the Fermi surface are at 300 K, without spin–orbit coupling. The plasma frequency is Drude's, unscreened. All electrons are taken to have one mean free path λ, which isn't calculated. Correlations that make electrons heavier are left out."], "values": {"plasma_frequency_eV": 2.98, "rms_fermi_velocity_1e5_m_per_s": 4.91, "resistivity_times_mean_free_path_1e-16_ohm_m2": 29.2, "lowest_plasma_frequency_eV": 2.62, "highest_plasma_frequency_eV": 3.44, "resistivity_times_mean_free_path_along_best_axis_1e-16_ohm_m2": 22.4, "resistivity_times_mean_free_path_along_worst_axis_1e-16_ohm_m2": 37.1}, "structure": {"cell": {"a": 11.626, "b": 12.919, "c": 6.634}, "sites": [["Sr", "8j", 0.2377, 0.124, 0], ["Ag", "4a", 0, 0, 0.25], ["Ag", "8g", 0, 0.2662, 0.25], ["Ag", "8j", 0.1456, 0.3838, 0], ["Sn", "4b", 0.5, 0, 0.25], ["Sn", "8j", 0.1239, 0.865, 0]], "relaxed_in": "r²SCAN", "starting_structure": "a calculated one from the Alexandria database"}, "ground_state": {"method": "r²SCAN", "program": "dft", "energy_above_hull_meV_per_atom": 45, "magnetic_order": "none"}, "notes_on_the_results": {"notes": ["The plasma frequency is 3.44 eV along c, 2.82 along a and 2.62 along b, with a root mean square of 2.98. On their own k-mesh, these sums have 0.35 states per eV and atom at the Fermi level.", "The resistivity times λ is 22.4 × 10⁻¹⁶ Ω m² along c, 32.0 along a and 37.1 along b, with a harmonic mean of 29.2."]}, "run_times": {"this_property": ["r²SCAN single point with band energies, 18 runs (20 atoms, 96 k-points): from 31 s (bands at 31 k-points) to 3.8 min (bands at 320 k-points) on 16 vCPUs, summing to 34 min.", "BoltzTraP2, band interpolation and Boltzmann transport, 5 runs (20 atoms): from 4 s (8 bands, 31 irreducible k-points) to 13 s (9 bands, 1,408 irreducible k-points) on 4 vCPUs (AMD EPYC), summing to 30 s.", "BoltzTraP2, band interpolation and Boltzmann transport (20 atoms, 9 bands, 4,508 irreducible k-points): 63 s on 32 vCPUs (Intel Xeon).", "Together these used 9.8 vCPU-hours."]}}